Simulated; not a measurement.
{"formula": "Cu2MnPaO6", "space_group": "P1", "property": "magnetic ground state among collinear orders", "method": {"name": "r²SCAN+U (U = 3 eV on Cu and 1.7 eV on Mn)", "program": "dft", "known_error": "On oxides and halides with a U in our tests, it told rightly whether a magnet has a net moment or is an antiferromagnet in 158 of 184, missed measured ordered moments by 0.3 μB on average, and gave an order to 10 of 11 that really have none."}, "notes": ["The moments are spins alone, and a site's is that within a sphere whose radius is about 0.4 of its atom's shortest bond.", "A label such as Cu1 counts that element's sites, in the structure's order.", "The values with spin–orbit coupling rest on a further run, with no atom moved and the spins started along c. All the others leave it out.", "Few compounds of Pa have been made, so a missing competing phase is likelier than usual.", "In our tests on ten oxides and oxychlorides of divalent Cu, the gap in r²SCAN with a U missed measured ones by 0.4 eV on average, and was from 1.0 too narrow to 0.4 too wide.", "Where Cu is beyond divalent, the gap and the moments can be false: r²SCAN with a U gave both to LaCuO₃, whose films are paramagnetic metals (Wang et al., arXiv:2504.07369, 2025)."], "caution": "Some of these results are doubtful; see the notes after them.", "values": {"magnetic_order": "antiferromagnetic", "kind_of_order_is_decided_in_this_method": true, "net_moment_μB_per_formula_unit": 0.0, "site_moments_μB": {"Cu1": [0.65, -0.65], "Cu2": [0.67, -0.67], "Mn": [3.32, -3.32], "O1": [0.06, -0.06], "O3": [0.03, -0.03], "O4": [0.11, -0.11], "O5": [0.06, -0.06], "O6": [0.08, -0.08]}, "with_spin_orbit": {"sizes_of_spin_moments_μB": {"Cu": 0.66, "Mn": 3.32}}, "without_it_on_the_same_k_points": {"sizes_of_spin_moments_μB": {"Cu": 0.66, "Mn": 3.32}}, "list_of_orders": [{"order": "the ground state's order (spins opposed in none of the Cu1–Mn pairs at 2.90 Å, none of the Cu2–Mn pairs at 3.03 Å, all at 3.31 Å, all of the Cu1–Mn pairs at 3.48 Å, all of the Cu1–Cu2 pairs at 3.81 Å and none at 3.98 Å)", "energy_meV_per_magnetic_atom": -25}, {"order": "spins opposed in all of the Cu1–Mn pairs at 2.90 Å, all of the Cu2–Mn pairs at 3.03 Å, none at 3.31 Å, all of the Cu1–Mn pairs at 3.48 Å, all of the Cu1–Cu2 pairs at 3.81 Å and half at 3.98 Å", "energy_meV_per_magnetic_atom": -18.2}, {"order": "spins opposed in none of the Cu1–Mn pairs at 2.90 Å, none of the Cu2–Mn pairs at 3.03 Å, none at 3.31 Å, all of the Cu1–Mn pairs at 3.48 Å, none of the Cu1–Cu2 pairs at 3.81 Å and half at 3.98 Å", "energy_meV_per_magnetic_atom": -16.5}, {"order": "Cu opposed to Mn (spins opposed in all of the Cu1–Mn pairs at 2.90 Å, all of the Cu2–Mn pairs at 3.03 Å, all at 3.31 Å, all of the Cu1–Mn pairs at 3.48 Å, none of the Cu1–Cu2 pairs at 3.81 Å and none at 3.98 Å)", "energy_meV_per_magnetic_atom": -13.2}, {"order": "parallel spins", "energy_meV_per_magnetic_atom": 0}]}, "structure": {"cell": {"a": 5.233, "b": 5.242, "c": 5.558, "alpha": 61.89, "beta": 86.61, "gamma": 62.69}, "sites": [["Cu", "1a", 0, 0, 0], ["Cu", "1a", 0.4689, 0.0245, 0.4986], ["Mn", "1a", 0.1942, 0.6021, 0.6011], ["Pa", "1a", 0.6928, 0.601, 0.1059], ["O", "1a", 0.0899, 0.5346, 0.3065], ["O", "1a", 0.2777, 0.794, 0.7986], ["O", "1a", 0.4048, 0.7911, 0.348], ["O", "1a", 0.5863, 0.0919, 0.7878], ["O", "1a", 0.7648, 0.1126, 0.2845], ["O", "1a", 0.9593, 0.4439, 0.8317]], "relaxed_in": "r²SCAN+U (U = 3 eV on Cu and 1.7 eV on Mn)", "starting_structure": "a calculated one from the Alexandria database"}, "ground_state": {"method": "r²SCAN+U", "program": "dft", "energy_above_hull_meV_per_atom": 127}, "notes_on_the_results": {"notes": ["By their coarse meshes of k-points, the list's energies can be several meV off.", "Spins are parallel out to 3.02 Å, and opposed in all of the Cu2–Mn pairs at 3.32 Å and in all of the Cu1–Mn pairs at 3.46 Å. The spins form (1 0 −1) layers 1.4 to 2.2 Å apart, two up and two down.", "This is the lowest state found from 16 collinear starts. The list's distances and energies, per Cu or Mn atom, are from rougher runs with fewer k-points, on the structure relaxed from parallel spins. With the two compared states relaxed and with the full k-points, this state lies 26 meV per Cu or Mn atom below parallel spins. The list leaves out further states, from −9.2 up.", "The electrons with a U may settle in several states, and this is the lowest that a search found in this cell."]}}